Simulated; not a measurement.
{"formula": "NbMoMn4", "space_group": "F-43m", "property": "altermagnetism and spin splitting", "method": {"name": "r²SCAN", "program": "dft", "known_error": "Its classing of a given order agreed with a second analysis for all 137 antiferromagnets in our tests, so it is as sure as the calculated order and structure."}, "notes": ["The remaining notes are on the crystal's structure and ground state.", "r²SCAN can give a metal moments that are too large, or that the real one lacks, and can choose the wrong order."], "caution": "The crystal's structure or ground state is in some doubt; see the notes after the results.", "values": {"is_altermagnet": false, "largest_spin_moment_within_a_sphere_μB": 2.99, "best_other_order_less_best_altermagnet_meV_per_magnetic_atom": -19}, "structure": {"cell": {"a": 6.993}, "sites": [["Nb", "4a", 0, 0, 0], ["Mo", "4c", 0.25, 0.25, 0.25], ["Mn", "16e", 0.6249, 0.6249, 0.6249]], "relaxed_in": "r²SCAN", "starting_structure": "a calculated one from the Alexandria database"}, "ground_state": {"method": "r²SCAN", "program": "dft", "energy_above_hull_meV_per_atom": 101, "magnetic_order": "antiferromagnetic"}, "notes_on_the_results": {"notes": ["In the calculated order, spins are opposed in 2/3 of the Mn–Mn pairs at 2.47 Å. The real crystal's pattern can be another.", "It isn't an altermagnet, since a translation takes one spin's atoms to the other's, which makes the two spins' bands the same at every k-point. Of the orders that were searched, the best altermagnet lies 19 meV per Mn higher. That compares the best order of each sort on the structure and k-points of the search's rougher runs, and so leaves out what each gains by relaxing.", "The remaining notes are on the crystal's structure and ground state.", "In its magnetic order, a distortion strains the crystal by up to 0.4% and shifts atoms by up to 0.06 Å, which is averaged out in the structure that is given."]}}